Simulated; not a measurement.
{"formula": "Sr2Ti2O5", "space_group": "C2/m", "property": "altermagnetism and spin splitting", "method": {"name": "r²SCAN+U (U = 1.4 eV on Ti)", "program": "dft", "known_error": "Its classing of a given order agreed with a second analysis for all 137 antiferromagnets in our tests, so it is as sure as the calculated order and structure."}, "notes": ["These values belong to the calculated collinear order, which may well not be the real one, and another order would have others.", "The remaining notes are on the crystal's structure and ground state.", "r²SCAN+U can choose the wrong magnetic order, or give one to a crystal that really has none.", "A U can give moments to a compound with one d electron that really has none, as it does the metal SrVO₃, and VO₂, whose ions really pair.", "With a U, an order of the d orbitals can distort a crystal far more than it really does."], "caution": "The crystal's structure or ground state is in some doubt; see the notes after the results.", "values": {"is_altermagnet": false, "largest_spin_moment_within_a_sphere_μB": 0.49}, "structure": {"cell": {"a": 7.885, "b": 15.683, "c": 5.588, "beta": 134.86}, "sites": [["Sr", "8j", 0.2493, 0.1322, 0.4963], ["Ti", "4e", 0.25, 0.25, 0], ["Ti", "4i", 0.2539, 0, 0.0188], ["O", "2a", 0, 0, 0], ["O", "2d", 0, 0.5, 0.5], ["O", "4g", 0, 0.2407, 0], ["O", "4h", 0, 0.2598, 0.5], ["O", "8j", 0.2481, 0.1204, 0.9518]], "relaxed_in": "r²SCAN+U (U = 1.4 eV on Ti)", "starting_structure": "a calculated one from the Open Quantum Materials Database"}, "ground_state": {"method": "r²SCAN+U", "program": "dft", "energy_above_hull_meV_per_atom": 72, "magnetic_order": "antiferromagnetic"}, "notes_on_the_results": {"notes": ["In the calculated order, spins are parallel out to 3.81 Å, and opposed in all of the Ti2–Ti2 pairs at 3.86 Å and in none of the Ti1–Ti2 pairs at 3.92 Å. An element's sites are numbered as they come in the structure. The real crystal's pattern can be another.", "It isn't an altermagnet, since a translation takes one spin's atoms to the other's, which makes the two spins' bands the same at every k-point. None of the orders that were searched is one.", "The remaining notes are on the crystal's structure and ground state.", "The crystal's structure is within 0.1 Å of space group Imma.", "The crystal's relaxation began in space group Imma with 18 atoms in the primitive cell, and didn't keep that symmetry.", "The lowest calculated mixture of competing phases rests on the fitted energy of Ti, with which that metal's compounds are usually off by 0.1 eV for each of its atoms, and seldom by over 0.3. Alloys and other metal-rich compounds of Ti are left out in r²SCAN+U, and one of them might lower the mixture.", "The crystal comes out as a metal with its U, which suits insulators: a U favours moments, and an order of charges or orbitals that would open a gap can be missed."]}}